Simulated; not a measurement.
{"formula": "Ba3CeMgS6", "space_group": "R-3c", "property": "electric field gradients and quadrupole couplings", "method": {"name": "r²SCAN+rVV10", "program": "dft", "known_error": "In our tests on 74 crystals, 83 quadrupole couplings of various elements lay typically 10% from the measured ones, and within 25% four times in five, though small ones can be far off."}, "notes": ["The gradients are for atoms at rest. Vzz is the tensor's principal value of largest size. A coupling is the size of eQVzz/h, for the isotope's tabulated quadrupole moment Q (Stone, IAEA, INDC(NDS)-0833, 2021).", "Spin–orbit coupling is left out, which can move the gradients at and beside Ce. In our tests it moved some heavy elements' by next to nothing, and Bi's in Bi₂Se₃ by over half.", "The remaining notes are on the crystal's structure and ground state.", "r²SCAN leaves the 4f electron of trivalent Ce at the Fermi level, which can make an insulator a metal. A partly filled 4f shell has several states in r²SCAN, and a calculation can end in one that is up to 0.1 eV per atom above the lowest.", "The gap in r²SCAN+rVV10 is typically 20 to 30% too narrow, by our tests."], "caution": "The crystal's structure or ground state is in some doubt; see the notes after the results.", "values": {"sites": {"Ba": {"Vzz_1e21_V_per_m2": 5.09, "asymmetry": 0.24, "isotope": "137Ba", "quadrupole_coupling_size_MHz": 29.1, "highest_NQR_line_MHz": 14.7}, "Ce": {"Vzz_1e21_V_per_m2": -19.6, "asymmetry": 0.0}, "Mg": {"Vzz_1e21_V_per_m2": -0.41, "asymmetry": 0.0, "Vzz_axis": "along c", "isotope": "25Mg", "quadrupole_coupling_size_MHz": 1.95, "highest_NQR_line_MHz": 0.586}, "S": {"Vzz_1e21_V_per_m2": -0.13, "asymmetry": 0.75, "isotope": "33S", "quadrupole_coupling_size_MHz": 0.219, "highest_NQR_line_MHz": 0.119}}}, "structure": {"cell": {"a": 12.06, "c": 13.725}, "sites": [["Ba", "18e", 0.3797, 0, 0.25], ["Ce", "6a", 0, 0, 0.25], ["Mg", "6b", 0, 0, 0], ["S", "36f", 0.0257, 0.1812, 0.3829]], "relaxed_in": "r²SCAN+rVV10", "starting_structure": "a guess, made by putting other elements into another crystal's structure, and relaxing or resizing it with learned potentials"}, "ground_state": {"method": "r²SCAN+rVV10", "program": "dft", "energy_above_hull_meV_per_atom": 0, "magnetic_order": "none"}, "notes_on_the_results": {"notes": ["The remaining notes are on the crystal's structure and ground state.", "Its Ce comes out tetravalent, with no moment, which is doubtful in a compound without N, O, F or Cl: in our tests Ce was trivalent in all 30 such compounds that had a gap and a measured structure, though most of their formulas ask for that. So the real crystal, if it exists, may have moments on Ce, and then a narrower gap or none, whatever the method's usual error."]}, "run_times": {"this_property": ["r²SCAN+rVV10 single point with electric field gradients (22 atoms, 80 k-points): 16 s on 16 vCPUs (Intel Xeon)."]}}